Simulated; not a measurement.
{"formula": "HfCuSiAs", "space_group": "P4/nmm", "property": "phonon-limited electrical resistivity", "method": {"name": "Harmonic phonons and their coupling to the electrons by linear response in PBEsol, with spin–orbit coupling, and then the Boltzmann equation, whose result our own script scales to the converged plasma energy", "program": "dft", "known_error": "In our tests on 16 heavy metals it gave 0.6 to 1.3 times the measured resistivities, and typically 0.85 times."}, "notes": ["The mesh of phonons stands for a supercell 14 Å wide. The electrons' smearing of 0.4 eV, with which the phonons were calculated, can hide a weak charge-density wave. For the sums over the Fermi surface, the phonons and their coupling were interpolated onto a much denser mesh.", "The resistivity that is given without an axis is the inverse of the conductivity's mean over directions, the mean free path is a mean too, and the plasma energy a root mean square.", "In our tests on 19 superconductors, which were without spin–orbit coupling, λ in PBEsol missed the value inferred from experiment by a factor of 1.4 on average.", "It's in PBEsol since we don't run r²SCAN's linear response with spin–orbit coupling."], "caution": "Some of these results are doubtful; see the notes after them.", "values": {"resistivity_300K_microohm_cm": 18, "resistivity_by_axis_300K_microohm_cm": {"a": 14, "c": 52}, "resistivity_rise_300K_percent_per_K": 0.39, "resistivity_77K_microohm_cm": 2.0, "resistivity_of_8nm_wire_along_best_of_three_axes_300K_microohm_cm": 47, "current_weighted_mean_free_path_300K_nm": 17, "drude_lifetime_300K_fs": 24, "electronic_thermal_conductivity_by_wiedemann_franz_300K_W_per_m_K": 41, "plasma_energy_eV": 3.4, "plasma_energy_by_axis_eV": {"a": 3.9, "c": 1.9}, "root_mean_square_fermi_speed_1e6_m_per_s": 0.64, "states_of_both_spins_at_fermi_level_per_eV_per_atom": 0.16, "electron_phonon_coupling_lambda": 0.19, "transport_electron_phonon_coupling": 0.19, "phonon_energy_below_which_half_of_the_transport_coupling_lies_meV": 26, "phonon_energy_below_which_half_of_the_resistivity_at_77K_lies_meV": 15}, "structure": {"origin_choice": 2, "cell": {"a": 3.622, "c": 9.675}, "sites": [["Hf", "2c", 0.25, 0.25, 0.2813], ["Cu", "2a", 0.75, 0.25, 0], ["Si", "2b", 0.75, 0.25, 0.5], ["As", "2c", 0.25, 0.25, 0.8211]], "relaxed_in": "r²SCAN", "starting_structure": "a calculated one from the Materials Project"}, "ground_state": {"method": "r²SCAN", "program": "dft", "energy_above_hull_meV_per_atom": 12, "magnetic_order": "none"}, "notes_on_the_results": {"notes": ["The values aren't for the structure given, but for the one to which it relaxes again in PBEsol without spin–orbit coupling, where its volume is 2.5% smaller.", "In μΩ cm, the resistivity is 1207 times the transport coupling, λ_tr, over the square of the plasma energy in eV, times 0.91 for how fully 300 K excites the phonons, and times 1.00 for the rest: the current favours the states that scatter least, and the bands change within kT of the Fermi level. The rise with temperature and the value at 77 K are by Ziman's formula, which at 77 K lay 10 to 80% above the full Boltzmann equation in our tests.", "The wire is a square one along a, the best of three directions at right angles, whose walls scatter every electron diffusely. Wires in other directions may differ: in our two tests on cubic metals, they gave up to 7% more in NiAl, and about twice as much in ReO₃.", "The mean free path isn't scaled to the converged plasma energy, and its convergence with the mesh for the Fermi surface wasn't checked. With an eighth of the points on the mesh for the Fermi surface, the resistivity comes out within 1%, and the wire's differs by under 1%. The full mesh's density of states is within 3% of the converged one. The phonons' own mesh wasn't refined. At q = (0, 0, 0.5), q = (0.5, 0, 0.5) and q = (0.5, 0.5, 0.5) in the reciprocal axes of the cell that is given, where a distortion would double the primitive cell, the phonons are merely interpolated, so an instability there could be missed."]}, "run_times": {"this_property": ["PBEsol single point, 2 runs (8 atoms): 6 s (100 k-points) and 10 s (726 k-points) on 4 vCPUs (Intel Xeon 6975P-C).", "PBEsol relaxation, 2 runs (8 atoms): 14 s (128 k-points, 6 steps) and 17 s (300 k-points, 5 steps) on 4 vCPUs.", "PBEsol+SOC DFPT electron–phonon coupling with its ground state, Boltzmann resistivity and Eliashberg equations (8 atoms, 128 k-points, 16-point q-mesh, 3,456-point fine k- and q-mesh): 2.2 h on 60 vCPUs (Intel Xeon).", "Together these used 130 vCPU-hours."]}}